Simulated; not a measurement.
{"formula": "MnHfSnO6", "space_group": "P4_2nm", "property": "Mössbauer parameters", "of": {"nucleus": "119Sn"}, "method": {"name": "r²SCAN", "program": "dft", "known_error": "In our tests its isomer shifts missed 27 measured ones by 0.12 mm/s on average, and its splittings were typically a quarter off, and too large for tin(II)."}, "notes": ["Those differ slightly, which adds to the error of any difference between the runs, and can by itself fail a check.", "The parameters are for atoms at rest. Velocities are for the γ ray of 23.87 keV. They are calculated without the U, on the structure and in the magnetic order that r²SCAN+U gave. The splitting has the sign of eQVzz, for the excited level's tabulated quadrupole moment Q of −132 mb (Stone, IAEA, INDC(NDS)-0833, 2021).", "The hyperfine field rests on the calculated magnetic order, leaves out its orbital and dipolar parts, and isn't given as a value. At Sb in Pd₂MnSb it was 15% too large (Phys. Rev. C 13, OSTI 7362589).", "The isomer shift is against CaSnO₃ or SnO₂, from the density at the nucleus by a straight line that is fitted to the measured shifts of 27 sites. How well it ranks similar crystals hasn't been tested.", "Spin–orbit coupling is left out, which can move the gradients at and beside Hf and Sn. In our tests it moved some heavy elements' by next to nothing, and Bi's in Bi₂Se₃ by over half.", "The gradients are those of the magnetic state, whose order, uneven filling of the orbitals or slight distortion can give a site a gradient or an asymmetry that the structure's symmetry forbids.", "Where the asymmetry is near 1, the signs and Vzz's axis say little.", "The remaining notes are on the crystal's structure and ground state.", "In our tests on oxides, the gap in r²SCAN with a U missed measured ones by 0.5 eV on average, and was about as often too wide as too narrow.", "r²SCAN+U can choose the wrong magnetic order, or give one to a crystal that really has none."], "values": {"sites": {"Sn": {"isomer_shift_mm_per_s": 0.09, "quadrupole_splitting_mm_per_s": 0.41, "Vzz_1e21_V_per_m2": 4.31, "asymmetry": 0.98, "contact_hyperfine_field_T": null}}}, "structure": {"cell": {"a": 4.677, "c": 9.297}, "sites": [["Mn", "2a", 0, 0, 0], ["Hf", "2a", 0, 0, 0.3328], ["Sn", "2a", 0, 0, 0.6656], ["O", "4c", 0.1894, 0.1894, 0.1562], ["O", "4c", 0.1868, 0.1868, 0.8428], ["O", "4c", 0.2096, 0.2096, 0.4996]], "relaxed_in": "r²SCAN+U (U = 1.7 eV on Mn)", "starting_structure": "a calculated one from the Alexandria database"}, "ground_state": {"method": "r²SCAN+U", "program": "dft", "energy_above_hull_meV_per_atom": 72, "magnetic_order": "antiferromagnetic"}, "notes_on_the_results": {"notes": ["At Sn the asymmetry is so near 1 that the quadrupole splitting and Vzz have no sign.", "At Sn the calculation gives a contact hyperfine field of size 13.2 T.", "By Löwdin's projections, Sn's valence shell holds 0.81 s and 1.46 p electrons, of which the p orbital along the axis of Vzz holds 0.47 electrons, and the two across it 0.49 each on average. These counts move charge from anions to cations, so they compare only between sites with like neighbours, and to about 0.03 electron. In our tests an imbalance of under 0.2 electron followed the gradient poorly. In a few test crystals an s electron was worth about +3.6 mm/s of shift, and a p electron −0.4."]}, "run_times": {"this_property": ["r²SCAN single point (36 atoms, 32 k-points, spin-polarised): 36 s on 4 vCPUs (AMD EPYC).", "r²SCAN single point (36 atoms, 100 k-points, spin-polarised): 29 s on 16 vCPUs (AMD EPYC).", "r²SCAN single point with electric field gradients (36 atoms, 100 k-points, spin-polarised): 34 s on 16 vCPUs (AMD EPYC).", "r²SCAN single point (36 atoms, 100 k-points, spin-polarised): 42 s on 16 vCPUs (AMD EPYC).", "Together these used 30 vCPU-minutes."]}}